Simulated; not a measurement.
{"formula": "CaRuB4", "space_group": "Cmmm", "property": "plasma frequency and Fermi velocity", "method": {"name": "r²SCAN", "program": "The DFT code and BoltzTraP2 26.3.1", "known_error": "In our tests on 28 metals, its plasma frequencies missed the measured ones by 13% in the median and were mostly too high, most of all in the magnets Fe and FeSn, at 1.7 and 2.6 times the measured."}, "notes": ["BoltzTraP2 interpolated the bands from 275 irreducible k-points. The sums over the Fermi surface are at 300 K, without spin–orbit coupling. The plasma frequency is Drude's, unscreened. All electrons are taken to have one mean free path λ, which isn't calculated. Correlations that make electrons heavier are left out."], "values": {"plasma_frequency_eV": 3.15, "rms_fermi_velocity_1e5_m_per_s": 3.57, "resistivity_times_mean_free_path_1e-16_ohm_m2": 18.7, "lowest_plasma_frequency_eV": 2.22, "highest_plasma_frequency_eV": 3.89, "resistivity_times_mean_free_path_along_best_axis_1e-16_ohm_m2": 12.4, "resistivity_times_mean_free_path_along_worst_axis_1e-16_ohm_m2": 33.5}, "structure": {"cell": {"a": 7.35, "b": 9.386, "c": 3.519}, "sites": [["Ca", "4i", 0, 0.1988, 0], ["Ru", "4g", 0.326, 0, 0], ["B", "4h", 0.1275, 0, 0.5], ["B", "4j", 0, 0.4089, 0.5], ["B", "8q", 0.222, 0.3426, 0.5]], "relaxed_in": "r²SCAN", "starting_structure": "a calculated one, made by putting other elements into a structure from the Materials Project or the Crystallography Open Database and relaxing it with the learned potential PET-OMat"}, "ground_state": {"method": "r²SCAN", "program": "dft", "energy_above_hull_meV_per_atom": 31, "magnetic_order": "none"}, "notes_on_the_results": {"notes": ["The plasma frequency is 3.89 eV along c, 3.12 along a and 2.22 along b, with a root mean square of 3.15. On their own k-mesh, these sums have 0.30 states per eV and atom at the Fermi level.", "The resistivity times λ is 12.4 × 10⁻¹⁶ Ω m² along c, 20.1 along a and 33.5 along b, with a harmonic mean of 18.7."]}, "run_times": {"this_property": ["r²SCAN single point with band energies, 3 runs (12 atoms, 384 k-points): from 6 s (bands at 112 k-points) to 13 s (bands at 320 k-points) on 16 vCPUs (AMD EPYC), summing to 29 s.", "BoltzTraP2, band interpolation and Boltzmann transport, 2 runs (12 atoms, 5 bands): 3 s (112 irreducible k-points) and 4 s (275 irreducible k-points) on 4 vCPUs (AMD EPYC).", "Together these used 8.2 vCPU-minutes."]}}